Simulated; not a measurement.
{"material": "amorphous Co₈₅Hf₁₅", "nominal_atomic_percent": {"Co": 85.0, "Hf": 15.0}, "how_its_cells_were_made": "The learned potential PET-OMat-S 1.0 cooled 4 melts of about 100 atoms (starting temperature 1900 to 2000 K) at 15 to 16 K/ps, with its pressure corrected to DFT's, to 45% of their starting temperature, and then to 300 K in a few ps. VASP, in r²SCAN at one k-point, with collinear spin from a ferromagnetic start, then relaxed each glass's atoms and volume at 0 K. So fast a quench leaves more disorder than a real glass has, and the composition may really crystallise or unmix.", "cell": "Number 2 of 4. One cell's values scatter about the glass's.", "atoms_in_the_cell": {"Co": 86, "Hf": 15}, "structure": {"method": "A learned potential's quench, relaxed in r²SCAN by VASP.", "cubic_cell_side_angstrom": 10.759, "positions_angstrom": {"Co": [[9.96, 3.5, 1.09], [5.25, 9.1, 9.98], [10.08, 5.8, 0.34], [10.01, 1.21, 2.71], [7.04, 3.52, 1.51], [0.88, 5.4, 1.99], [3.73, 1.28, 4.93], [7.12, 9.56, 2.87], [0.93, 9.97, 2.18], [5.06, 10.46, 1.43], [5.78, 9.99, 6.38], [6.84, 3.18, 9.08], [9.55, 4.02, 9.21], [8.5, 2.88, 3.2], [6.4, 5.98, 1.55], [10.25, 0.54, 6.95], [5.35, 8.09, 4.92], [7.03, 10.53, 0.21], [4.56, 6.16, 3.01], [7.94, 5.03, 0.01], [7.01, 6.28, 5.79], [4.88, 3.93, 2.04], [10.15, 2.59, 5.1], [1.42, 9.14, 4.3], [5.9, 1.57, 6.27], [0.45, 7.13, 3.64], [5.54, 1.88, 0.37], [2.39, 5.34, 3.75], [0.14, 4.91, 4.66], [3.43, 2.83, 0.07], [3.2, 4.24, 8.54], [4.37, 7.18, 0.72], [1.39, 10.73, 8.73], [6.48, 4.82, 3.76], [6.97, 1.1, 2.27], [6.45, 8.36, 1.05], [9.41, 0.1, 9.23], [3.7, 3.05, 6.56], [8.75, 7.61, 7.07], [1.82, 6.78, 10.65], [2.18, 6.12, 8.27], [10.38, 9.12, 7.9], [4.76, 8.47, 2.69], [2.42, 7.53, 2.28], [3.7, 0.73, 7.28], [3.13, 5.3, 1.28], [1.99, 3.17, 4.76], [4.76, 2.53, 8.61], [3.8, 0.59, 9.81], [1.79, 1.26, 3.37], [9.24, 8.43, 3.34], [4.95, 5.6, 7.63], [0.09, 7.76, 1.39], [3.05, 7.49, 4.52], [6.32, 2.48, 4.15], [6.32, 6.88, 9.98], [3.25, 10.11, 3.16], [5.49, 10.64, 4.09], [4.01, 7.24, 9.17], [4.81, 5.85, 5.3], [3.02, 0.9, 1.31], [4.23, 3.76, 4.29], [2.53, 3.26, 2.23], [3.83, 9.44, 8.17], [0.0, 2.06, 8.86], [8.47, 7.34, 0.92], [1.8, 8.35, 8.56], [9.93, 9.13, 5.53], [9.18, 6.69, 4.92], [6.08, 7.97, 7.6], [6.09, 3.92, 6.22], [7.09, 7.21, 3.41], [9.52, 5.22, 6.73], [4.56, 1.73, 2.75], [0.36, 3.24, 2.99], [1.56, 9.84, 6.55], [0.16, 0.29, 4.65], [7.57, 8.63, 5.29], [8.15, 10.08, 7.12], [0.15, 9.12, 10.25], [8.3, 4.14, 5.14], [2.77, 5.23, 6.07], [3.65, 7.54, 6.79], [1.58, 1.46, 6.3], [2.35, 2.12, 8.71], [3.62, 9.66, 5.49]], "Hf": [[6.31, 0.42, 8.68], [2.72, 9.25, 0.26], [0.88, 7.13, 6.2], [7.52, 5.49, 8.23], [8.05, 8.65, 9.42], [1.28, 4.19, 10.34], [0.8, 3.89, 7.2], [8.21, 0.49, 4.69], [8.43, 2.47, 7.27], [8.98, 5.42, 2.67], [10.45, 6.6, 8.9], [9.17, 10.02, 1.28], [0.72, 1.18, 0.42], [8.39, 1.99, 10.65], [5.12, 4.72, 10.29]]}}, "density": {"method": "The volume that VASP's r²SCAN gave after the learned potential's quench.", "known_error": "Against 31 measured amorphous metals it was 3% high on average, and its root-mean-square error in a change was 9%.", "g_per_cm3": 10.3}}